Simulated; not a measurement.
{"formula": "Y2Sc3Cu2", "space_group": "C2/m", "property": "altermagnetism and spin splitting", "method": {"name": "r²SCAN", "program": "dft", "known_error": "Its classing of a given order agreed with a second analysis for all 137 antiferromagnets in our tests, so it is as sure as the calculated order and structure."}, "notes": ["The remaining notes are on the crystal's structure and ground state.", "r²SCAN can give a metal moments that are too large, or that the real one lacks, and can choose the wrong order."], "caution": "The crystal's structure or ground state is in some doubt; see the notes after the results.", "values": {"is_altermagnet": false, "largest_spin_moment_within_a_sphere_μB": 0.22}, "structure": {"cell": {"a": 11.896, "b": 3.483, "c": 8.698, "beta": 116.96}, "sites": [["Y", "4i", 0.3479, 0, 0.1969], ["Sc", "2a", 0, 0, 0], ["Sc", "4i", 0.1162, 0, 0.4409], ["Cu", "4i", 0.3376, 0, 0.7672]], "relaxed_in": "r²SCAN", "starting_structure": "a calculated one from the Alexandria database"}, "ground_state": {"method": "r²SCAN", "program": "dft", "energy_above_hull_meV_per_atom": 53, "magnetic_order": "antiferromagnetic", "kind_of_order_is_decided_in_this_method": false}, "notes_on_the_results": {"notes": ["In the calculated order, spins are opposed in 2/3 of the Sc2–Sc2 pairs at 3.36 Å and in none of the Sc2–Y pairs at 3.40 Å. An element's sites are numbered as they come in the structure. The real crystal's pattern can be another.", "It isn't an altermagnet, since a translation takes one spin's atoms to the other's, which makes the two spins' bands the same at every k-point. None of the orders that were searched is one.", "The remaining notes are on the crystal's structure and ground state.", "The magnetic order is undecided, since the lowest states are too close to rank with confidence."]}}